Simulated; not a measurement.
{"formula": "LiZn(SO4)F", "space_group": "Pnma", "property": "phonon spectrum", "method": {"name": "harmonic phonons by finite displacements in r²SCAN", "program": "The DFT code for the forces and phonopy 4.13 for the interpolation, with our own scripts for the force constants and sums", "known_error": "In our tests of r²SCAN on insulators without moments, the highest optical frequency at Γ, without any longitudinal shift, was typically 1.3% from the measured one (91 crystals) and the entropy at 298 K 1.2% (62), with nine in ten within about 6 and 4%, but one soft polar mode was 30% too low."}, "notes": ["The force constants are from frozen waves at 8 distinct wavevectors, on a superlattice that is at least 12 Å across.", "The LO–TO splitting is from Born charges and ε∞ found by perturbation theory with r²SCAN.", "The optical frequencies at Γ are without the shift of the longitudinal modes.", "The sums over the modes are given whether or not the crystal survives to each temperature, and leave out anharmonicity and thermal expansion.", "An instability between the calculated wavevectors could be missed, as could a weak one to a uniform strain.", "The Debye temperature is that of a Debye spectrum with the same mean frequency, and can lie far from the usual one, which rests on the sound waves.", "The dispersion's lines are in the reciprocal axes of the conventional cell, and run from Γ up to the wave that doubles the primitive cell. A point with * is interpolated, which is least sure for the lowest branches, and can make a real mode imaginary. At ζ = 0 the longitudinal modes have their shift for that direction. Only the lowest and the highest modes are listed, and … stands for the rest.", "Wavevectors q are in the reciprocal axes of the conventional cell.", "The remaining notes are on the crystal's structure and ground state.", "The gap in r²SCAN is typically 20 to 30% too narrow, by our tests."], "values": {"has_imaginary_modes": false, "highest_frequency_cm-1": 1248, "optical_frequencies_at_gamma_cm-1": [56, 69, 77, 94, 100, 102, 102, 103, 110, 122, 127, 128, 131, 140, 141, 151, 152, 163, 165, 176, 177, 178, 179, 189, 190, 190, 206, 208, 227, 230, 237, 239, 240, 243, 245, 255, 255, 264, 271, 274, 283, 284, 285, 359, 361, 362, 364, 365, 370, 381, 384, 401, 401, 407, 407, 415, 416, 425, 435, 440, 449, 475, 484, 492, 504, 605, 605, 606, 608, 609, 614, 629, 631, 648, 649, 654, 654, 1014, 1016, 1020, 1024, 1083, 1085, 1088, 1089, 1101, 1117, 1146, 1159, 1164, 1184, 1186, 1202], "highest_longitudinal_frequency_at_gamma_cm-1": 1248, "frequencies_at_zone_boundary_cm-1": {"q = (1/2, 0, 0)": [42, 42, 62, 62, 97, 97, 103, 103, 105, 105, 108, 108, 124, 124, 126, 126, 131, 131, 154, 154, 160, 160, 168, 168, 174, 174, 186, 186, 200, 200, 226, 226, 236, 236, 237, 237, 246, 246, 252, 252, 272, 272, 273, 273, 302, 302, 360, 360, 363, 363, 367, 367, 383, 383, 395, 395, 425, 425, 425, 425, 433, 433, 454, 454, 481, 481, 499, 499, 608, 608, 611, 611, 618, 618, 624, 624, 649, 649, 654, 654, 1015, 1015, 1023, 1023, 1085, 1085, 1094, 1094, 1100, 1100, 1167, 1167, 1172, 1172, 1226, 1226], "q = (0, 1/2, 1/2)": [56, 56, 79, 79, 91, 91, 94, 94, 98, 98, 115, 115, 140, 140, 142, 142, 150, 150, 166, 166, 169, 169, 172, 172, 188, 188, 189, 189, 220, 220, 220, 220, 234, 234, 236, 236, 247, 247, 255, 255, 264, 264, 291, 291, 293, 293, 320, 320, 328, 328, 372, 372, 394, 394, 400, 400, 419, 419, 421, 421, 431, 431, 440, 440, 483, 483, 488, 488, 602, 602, 612, 612, 613, 613, 630, 630, 658, 658, 659, 659, 1019, 1019, 1020, 1020, 1073, 1073, 1093, 1093, 1118, 1118, 1165, 1165, 1180, 1180, 1218, 1218], "q = (0, 1/2, 0)": [56, 56, 67, 67, 77, 77, 100, 100, 101, 101, 129, 129, 134, 134, 141, 141, 156, 156, 166, 166, 171, 171, 181, 181, 184, 184, 186, 186, 214, 214, 215, 215, 233, 233, 238, 238, 248, 248, 252, 252, 274, 274, 277, 277, 300, 300, 324, 324, 333, 333, 376, 376, 393, 393, 400, 400, 403, 403, 427, 427, 431, 431, 440, 440, 486, 486, 489, 489, 604, 604, 606, 606, 615, 615, 630, 630, 657, 657, 658, 658, 1019, 1019, 1021, 1021, 1076, 1076, 1094, 1094, 1145, 1145, 1151, 1151, 1193, 1193, 1196, 1196], "q = (0, 0, 1/2)": [58, 58, 72, 72, 83, 83, 87, 87, 102, 102, 103, 103, 110, 110, 135, 135, 136, 136, 149, 149, 158, 158, 169, 169, 179, 179, 198, 198, 200, 200, 222, 222, 234, 234, 242, 242, 248, 248, 258, 258, 266, 266, 273, 273, 299, 299, 359, 359, 364, 364, 382, 382, 388, 388, 397, 397, 407, 407, 420, 420, 438, 438, 449, 449, 486, 486, 498, 498, 603, 603, 604, 604, 616, 616, 630, 630, 651, 651, 658, 658, 1016, 1016, 1021, 1021, 1084, 1084, 1095, 1095, 1118, 1118, 1149, 1149, 1172, 1172, 1228, 1228], "q = (1/2, 1/2, 0)": [66, 66, 66, 66, 110, 110, 110, 110, 120, 120, 120, 120, 131, 131, 131, 131, 149, 149, 149, 149, 173, 173, 173, 173, 187, 187, 187, 187, 222, 222, 222, 222, 234, 234, 234, 234, 245, 245, 245, 245, 279, 279, 279, 279, 311, 311, 311, 311, 337, 337, 337, 337, 402, 402, 402, 402, 424, 424, 424, 424, 434, 434, 434, 434, 488, 488, 488, 488, 608, 608, 608, 608, 621, 621, 621, 621, 657, 657, 657, 657, 1020, 1020, 1020, 1020, 1083, 1083, 1083, 1083, 1144, 1144, 1144, 1144, 1199, 1199, 1199, 1199], "q = (1/2, 0, 1/2)": [68, 68, 68, 68, 82, 82, 88, 88, 102, 102, 112, 112, 123, 123, 130, 130, 140, 140, 153, 153, 160, 160, 172, 172, 178, 178, 185, 185, 195, 195, 235, 235, 235, 235, 240, 240, 243, 243, 250, 250, 265, 265, 272, 272, 294, 294, 360, 360, 363, 363, 371, 371, 383, 383, 402, 402, 405, 405, 425, 425, 434, 434, 460, 460, 488, 488, 499, 499, 603, 603, 616, 616, 616, 616, 625, 625, 654, 654, 654, 654, 1016, 1016, 1021, 1021, 1089, 1089, 1090, 1090, 1128, 1128, 1130, 1130, 1172, 1172, 1232, 1232], "q = (1/2, 1/2, 1/2)": [72, 72, 72, 72, 105, 105, 105, 105, 114, 114, 114, 114, 136, 136, 136, 136, 152, 152, 152, 152, 174, 174, 174, 174, 184, 184, 184, 184, 225, 225, 225, 225, 237, 237, 237, 237, 242, 242, 242, 242, 278, 278, 278, 278, 307, 307, 307, 307, 340, 340, 340, 340, 392, 392, 392, 392, 431, 431, 431, 431, 434, 434, 434, 434, 486, 486, 486, 486, 611, 611, 611, 611, 619, 619, 619, 619, 658, 658, 658, 658, 1020, 1020, 1020, 1020, 1086, 1086, 1086, 1086, 1134, 1134, 1134, 1134, 1204, 1204, 1204, 1204]}, "dispersion_cm-1": {"(ζ, 0, 0)": {"ζ = 0": [0, 0, 0, 57, 69, 77, 94, 100, 102, 102, 103, 110, 122, 127, 128, 131, 140, "…", 1164, 1176, 1186, 1202, 1238], "ζ = 1/4*": [30, 33, 51, 65, 75, 88, 92, 95, 102, 103, 106, 115, 123, 124, 125, "…", 1165, 1173, 1178, 1212, 1235], "ζ = 1/2": [42, 42, 62, 62, 97, 97, 103, 103, 105, 105, 108, 108, 124, 124, 126, 126, 131, 131, 154, 154, 160, 160, 168, 168, 174, 174, 186, 186, 200, 200, "…", 1094, 1094, 1100, 1100, 1167, 1167, 1172, 1172, 1226, 1226]}, "(0, ζ, 0)": {"ζ = 0": [0, 0, 0, 56, 69, 77, 94, 100, 102, 102, 103, 110, 122, 127, 128, 137, 140, "…", 1164, 1184, 1186, 1199, 1202], "ζ = 1/4*": [37, 47, 56, 66, 75, 85, 87, 93, 107, 110, 127, 128, 133, 134, 136, "…", 1161, 1186, 1188, 1198, 1200], "ζ = 1/2": [56, 56, 67, 67, 77, 77, 100, 100, 101, 101, 129, 129, 134, 134, 141, 141, 156, 156, 166, 166, 171, 171, 181, 181, 184, 184, 186, 186, 214, 214, "…", 1094, 1094, 1145, 1145, 1151, 1151, 1193, 1193, 1196, 1196]}, "(0, 0, ζ)": {"ζ = 0": [0, 0, 0, 56, 69, 77, 94, 102, 102, 103, 105, 110, 122, 128, 128, 131, 140, "…", 1159, 1164, 1184, 1186, 1248], "ζ = 1/4*": [33, 39, 50, 60, 74, 85, 94, 97, 99, 102, 103, 105, 116, 122, 130, "…", 1153, 1165, 1177, 1207, 1243], "ζ = 1/2": [58, 58, 73, 73, 83, 83, 87, 87, 102, 102, 103, 103, 110, 110, 135, 135, 136, 136, 149, 149, 158, 158, 169, 169, 179, 179, 198, 198, 200, 200, "…", 1095, 1095, 1118, 1118, 1149, 1149, 1172, 1172, 1228, 1228]}}, "density_of_states": {"bin_width_cm-1": 100, "percent_of_modes": [7, 22, 17, 11, 13, 0, 12, 0, 0, 0, 8, 6, 2]}, "mean_frequency_cm-1": 443, "mean_frequency_by_element_cm-1": {"Li": 321, "Zn": 176, "S": 695, "O": 516, "F": 282}, "debye_temperature_of_the_mean_frequency_K": 849, "widest_gap_cm-1": 353, "branch_groups": [{"branches": 68, "range_cm-1": [0, 505], "kinetic_energy_percent": {"O": 41, "F": 18, "Zn": 17, "Li": 17}}, {"branches": 8, "range_cm-1": [602, 631], "kinetic_energy_percent": {"O": 74, "S": 24}}, {"branches": 4, "range_cm-1": [648, 661], "kinetic_energy_percent": {"O": 79, "S": 19}}, {"branches": 4, "range_cm-1": [1014, 1024], "kinetic_energy_percent": {"O": 98}}, {"branches": 12, "range_cm-1": [1073, 1248], "kinetic_energy_percent": {"O": 57, "S": 43}}], "zero_point_energy_meV_per_atom": 82.3, "vibrational_free_energy_meV_per_atom": {"50 K": 82, "100 K": 80, "200 K": 71, "298 K": 55, "600 K": -27, "1000 K": -189}, "vibrational_entropy_J_per_K_mol_atoms": {"50 K": 1.4, "100 K": 5.0, "200 K": 12.6, "298 K": 18.9, "600 K": 32.8, "1000 K": 44.5}, "isochoric_heat_capacity_J_per_K_mol_atoms": {"50 K": 3.0, "100 K": 7.8, "200 K": 14.0, "298 K": 17.4, "600 K": 22.0, "1000 K": 23.7}, "isochoric_specific_heat_at_298_K_J_per_g_K": 0.744, "mean_on_site_force_constant_N_per_m": {"Li": 47, "Zn": 164, "S": 1255, "O": 374, "F": 102}, "rms_displacement_along_one_axis_at_298_K_Å": {"Li": 0.139, "Zn": 0.1, "S": 0.084, "O": 0.116, "F": 0.102}, "rms_displacement_along_one_axis_at_0_K_Å": {"Li": 0.093, "Zn": 0.045, "S": 0.042, "O": 0.063, "F": 0.062}, "rms_displacement_by_axis_at_298_K_Å": {"Li": {"a": 0.157, "b": 0.134, "c": 0.123}, "Zn": {"a": 0.094, "b": 0.08, "c": 0.12}, "S": {"a": 0.086, "b": 0.075, "c": 0.09}, "O": {"a": 0.12, "b": 0.112, "c": 0.114}, "F": {"a": 0.086, "b": 0.108, "c": 0.109}}}, "structure": {"cell": {"a": 7.374, "b": 6.298, "c": 7.459}, "sites": [["Li", "4a", 0, 0, 0], ["Zn", "4c", 0.1378, 0.25, 0.2926], ["S", "4c", 0.3663, 0.25, 0.8556], ["O", "4c", 0.0326, 0.25, 0.5367], ["O", "4c", 0.2029, 0.25, 0.9696], ["O", "8d", 0.1348, 0.5618, 0.2355], ["F", "4c", 0.3984, 0.25, 0.3612]], "relaxed_in": "r²SCAN", "starting_structure": "a calculated one from the Materials Project"}, "ground_state": {"method": "r²SCAN", "program": "dft", "energy_above_hull_meV_per_atom": 0, "magnetic_order": "none"}, "notes_on_the_results": {"notes": ["The zone's boundary is listed only where a wave doubles the cell. The softest mode there has 51% of its kinetic energy on Zn, 29% on O and 14% on S, and moves the atoms mostly along c. Zn moves furthest."]}, "run_times": {"this_property": ["r²SCAN single point (32 atoms, 32 k-points): 25 s on 4 vCPUs (AMD EPYC).", "r²SCAN single point, 126 runs: from 8 s (32 atoms, 32 k-points) to 22 s (64 atoms, 16 k-points) on 16 vCPUs, summing to 31 min.", "r²SCAN DFPT permittivity and Born charges with their ground state (32 atoms, 36 k-points, further k-points of its own for the field's response): 15 s on 16 vCPUs (AMD EPYC).", "phonopy, phonon spectrum and thermal properties from given force constants (32 atoms): 6 s on 4 vCPUs (AMD EPYC).", "phonopy, phonon density of states from given force constants (32 atoms): 3 s on 4 vCPUs (AMD EPYC).", "phonopy, phonon dispersion from given force constants (32 atoms): 2 s on 4 vCPUs (AMD EPYC).", "Together these used 8.3 vCPU-hours."]}}